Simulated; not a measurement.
{"formula": "Ag2MoO2F4", "space_group": "C2/m", "property": "Bader charges", "method": {"name": "r²SCAN+rVV10, with Bader's analysis of the density", "program": "our DFT code", "known_error": "In our tests on over 100 crystals, our DFT code's and VASP's mean charges of an element differed by 0.01 e in the median, and by about 0.3 e at most, in perchlorates, where our DFT code's match a calculation with all the electrons."}, "notes": ["A Bader charge is not an oxidation state: in a salt it's usually smaller, and in an alloy it also counts how the atoms share the space.", "Our own script averages the atoms' charges, and gives any maximum of the density on a bond between two like atoms of a non-metal or metalloid to those atoms.", "The remaining notes are on the crystal's structure and ground state.", "r²SCAN+rVV10 puts Cu's and Ag's filled d levels too high, so such a compound's gap is typically 1 to 2 eV too narrow, and can close."], "caution": "The crystal's structure or ground state is in some doubt; see the notes after the results.", "structure": {"cell": {"a": 9.62, "b": 5.36, "c": 4.677, "beta": 101.08}, "sites": [["Ag", "4i", 0.3378, 0, 0.6474], ["Mo", "2a", 0, 0, 0], ["O", "4i", 0.1454, 0, 0.304], ["F", "8j", 0.0916, 0.2573, 0.8193]], "relaxed_in": "r²SCAN+rVV10", "starting_structure": "a calculated one from the Alexandria database"}, "values": {"mean_charges_e": {"Ag": 0.82, "Mo": 2.98, "O": -0.96, "F": -0.67}, "mean_basin_volumes_Å3": {"Ag": 17.9, "Mo": 8.3, "O": 12.7, "F": 12.3}}, "ground_state": {"method": "r²SCAN+rVV10", "program": "our DFT code", "energy_above_hull_meV_per_atom": 109, "magnetic_order": "none"}, "notes_on_the_results": {"notes": ["The remaining notes are on the crystal's structure and ground state.", "The crystal's relaxation moved far from the starting structure."]}, "run_times": {"this_property": ["Our DFT code, r²SCAN+rVV10 single point with Bader charges (9 atoms, 320 k-points): 17 s on 4 vCPUs (AMD EPYC)."]}}